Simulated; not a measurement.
{"formula": "FeV2O4", "space_group": "I4_1/a", "property": "lattice thermal conductivity", "of": {"temperature_K": 600}, "method": {"name": "the phonons' Boltzmann equation with three-phonon, four-phonon and isotope scattering but none by spins, and wave-like tunnelling between branches, on forces from r²SCAN+U", "program": "The DFT code, phono3py 4.13 and FourPhonon 1.3, with our own scripts for the force constants", "known_error": "Our test against measurement left out runs that failed such a check."}, "notes": ["Those differ slightly, which adds to the error of any difference between the runs, and can by itself fail a check.", "The forces are those of the ferrimagnetic state that was calculated, at 0 K. Heat that the spins carry is left out, and so is their scattering of phonons. That scattering would lower the lattice's part, above all where the spins are disordered. In our test at 300 K, MnF₂, MnO and MnTe, and NiO and Fe₂O₃ with a U, came out at 0.7 to 1.4 times their measured conductivities, but Cr₂O₃ at 3.4 times.", "Wavevectors q are in the reciprocal axes of the conventional cell.", "The remaining notes are on the crystal's structure and ground state.", "A non-collinear magnetic order, of which none was calculated, may be lower.", "In our tests on oxides, the gap in r²SCAN with a U missed measured ones by 0.5 eV on average, and was about as often too wide as too narrow.", "r²SCAN+U can choose the wrong magnetic order, or give one to a crystal that really has none.", "With a U, an order of the d orbitals can distort a crystal far more than it really does."], "caution": "Some of these results are doubtful; see the notes after them.", "values": {"conductivity_W_per_m_K": null}, "structure": {"origin_choice": 2, "cell": {"a": 5.997, "c": 8.474}, "sites": [["Fe", "4a", 0, 0.25, 0.125], ["V", "8d", 0, 0, 0.5], ["O", "16f", 0.0079, 0.0209, 0.7363]], "relaxed_in": "r²SCAN+U (U = 2.5 eV on Fe and 1 eV on V)", "starting_structure": "a measured one from the Crystallography Open Database"}, "ground_state": {"method": "r²SCAN+U", "program": "dft", "energy_above_hull_meV_per_atom": 0, "magnetic_order": "ferrimagnetic"}, "notes_on_the_results": {"notes": ["The conductivity isn't settled, since the fitted force constants miss the cubic forces by 29.6%, where the limit is 25%. That is a failure of the fit, which in a magnet or a metal can come of the electrons changing their state as the atoms move.", "The solution itself came to 3.16 W/(m K), as a mean over directions. That and the figures below may be far off, and count as no values. The force constants were fitted to the forces in 100 randomly displaced supercells, with Born charges found by perturbation theory with PBEsol+U, on the crystal as relaxed in that, with a U of 3.5 eV on Fe and 2.4 eV on V.", "By direction, the solution came to 3.24 W/(m K) in the plane of a and b, and 3.01 along c.", "The heat capacity is 3.54 MJ/(m³ K). In displacements as large as classical thermal motion's, the cubic forces are 26% of the harmonic ones. The strongest bonds set that figure, which says little of a loosely held atom. Over all the modes, most of which carry little heat, the phonons' widths are on average 4.8% of their frequencies. Four-phonon collisions make 14% of the scattering of those that carry the heat.", "Half of the heat is carried by phonons below 82 cm⁻¹, and nine tenths below 258, in a spectrum that reaches 661. Half is carried by free paths of over 9.2 nm, in modes that hold 0.88% of the heat capacity. Half is carried by phonons that are faster than 3.2 km/s, and half by those that live longer than 2.8 ps. These medians follow whichever modes still carry the heat, so more scattering can raise them.", "By frequency, in steps of 50 cm⁻¹ from zero, the shares of the heat are 18, 46, 9, 9, 9, 3, 2 and 2%, with 5% above 400. By branch, counted from the lowest at each wavevector, the first 6 carry 18, 25, 27, 2, 1 and 1%, and the other 36 together 27%.", "These are the 8 modes with the largest shares of the heat on this mesh of 490 wavevectors, each with its number of equivalent wavevectors, its frequency, speed and lifetime, and their joint share: branch 3 at q = (1/7, 0, 0), ×4, 58 cm⁻¹, 7.1 km/s, 7.8 ps, 6.6%; branch 3 at q = (1/7, 0, 1/5), ×8, 82 cm⁻¹, 7.0 km/s, 4.7 ps, 6.4%; branch 2 at q = (1/7, 0, 0), ×4, 29 cm⁻¹, 3.6 km/s, 19 ps, 4.2%; branch 3 at q = (1/7, 1/7, 1/5), ×8, 96 cm⁻¹, 6.0 km/s, 3.2 ps, 3.0%; branch 3 at q = (0, 0, 1/5), ×2, 54 cm⁻¹, 6.8 km/s, 7.1 ps, 2.8%; branch 3 at q = (1/7, 1/7, 0), ×4, 76 cm⁻¹, 6.5 km/s, 4.0 ps, 2.5%; branch 1 at q = (1/7, 1/7, 0), ×4, 40 cm⁻¹, 3.5 km/s, 12 ps, 2.1%; branch 2 at q = (1/7, 0, 1/5), ×8, 35 cm⁻¹, 3.1 km/s, 7.1 ps, 2.0%. The modes nearest Γ also stand for the longer waves that the mesh misses, so their shares, and those of the lowest frequencies, depend on the mesh.", "It would be 14% higher without four-phonon scattering, the same with one isotope of each element, and the same by relaxation times, which treat every collision as resisting the flow. Tunnelling between modes gives 23% of it, or 0.71 W/(m K), which is left out of the shares of the heat above. Our own correction for the longest sound waves, which phono3py's mesh samples poorly, gives 11% of the conductivity. In grains of 100 nm, whose walls scatter every phonon, it is 2.77 W/(m K), or 88% as much. Of the heat in those grains, tunnelling aside, half is carried below 85 cm⁻¹ and nine tenths below 283, and the lowest three branches carry 64%. With the bulk crystal's tunnelling, the conductivity within such a grain is 2.83 W/(m K) along a, 2.83 along b and 2.64 along c. Tunnelling isn't calculated again for the mean values without four-phonon scattering, with one isotope of each element and in grains, but is held at 0.71 W/(m K).", "By the fitted force constants, the lowest optical mode at Γ is 128 cm⁻¹, moving the atoms mostly perpendicular to c, with 56% of its kinetic energy on Fe, 26% on V and 18% on O; and the lowest mode of the waves that double the cell, at q = (1/2, 0, 1/2), is 79 cm⁻¹, moving the atoms mostly perpendicular to c, with 45% of its kinetic energy on V, 31% on Fe and 24% on O.", "At 600 K its phonons are strongly damped. Heat then also shifts their frequencies, which is left out, and can change the value by a third or more.", "A separate calculation of its harmonic spectrum, by frozen waves, found no imaginary mode at its own wavevectors.", "The remaining notes are on the crystal's structure and ground state.", "The crystal's structure is within 0.1 Å of space group Fd-3m.", "The crystal's relaxation began in space group Fd-3m with 14 atoms in the primitive cell, and didn't keep that symmetry.", "The lowest calculated mixture of competing phases rests on the fitted energy of Fe, with which that metal's compounds are usually off by 0.1 eV for each of its atoms, and seldom by over 0.3. Alloys and other metal-rich compounds of Fe are left out in r²SCAN+U, and one of them might lower the mixture."]}, "run_times": {"this_property": ["Drawing of randomly displaced supercells: 2 s on 4 vCPUs (AMD EPYC).", "r²SCAN+U single point, 103 runs (spin-polarised): from 35 s (42 atoms, 12 k-points) to 8.2 min (70 atoms, 12 k-points) on 16 vCPUs (AMD EPYC), summing to 3.7 h.", "r²SCAN+U single point, with its SCF unconverged (70 atoms, 12 k-points, spin-polarised): 12 min on 16 vCPUs (AMD EPYC).", "r²SCAN+U single point (70 atoms, 12 k-points, spin-polarised): 25 min on 32 vCPUs (Intel Xeon).", "PBEsol+U single point, 4 runs (14 atoms, spin-polarised): from 12 s (60 k-points, light settings) to 19 s (4×4×4 k-mesh) on 4 vCPUs (AMD EPYC), summing to 62 s.", "PBEsol+U search for the lowest filling of the orbitals, 2 runs (14 atoms, 3×3×3 k-mesh, spin-polarised, light settings): 10 to 43 s each on 4 vCPUs (AMD EPYC).", "PBEsol+U relaxation, 2 runs (14 atoms, spin-polarised): 20 s (7×7×7 k-mesh, 2 steps) and 22 s (4×4×4 k-mesh, 8 steps) on 16 vCPUs.", "PBEsol+U single point with band energies, 3 runs (14 atoms, 7×7×7 k-mesh, spin-polarised): from 19 s (bands at 15 k-points) to 32 s (bands at 230 k-points) on 16 vCPUs (AMD EPYC), summing to 77 s.", "PBEsol+U DFPT permittivity and Born charges with their ground state (14 atoms, 210 k-points, 480-point k-mesh for the field's response in a reduced basis, spin-polarised): 10 min on 16 vCPUs (AMD EPYC).", "phono3py and FourPhonon, phonon Boltzmann transport with three-phonon scattering and randomly sampled four-phonon processes, after a fit of force constants to given forces (14 atoms, 490 three-phonon q-points): 3.9 min on 16 vCPUs (Intel Xeon).", "Together these used 80 vCPU-hours."]}}